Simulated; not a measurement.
{"formula": "Cs2CeF6", "space_group": "P-3m1", "property": "electric field gradients and quadrupole couplings", "method": {"name": "r²SCAN", "program": "dft", "known_error": "In our tests on 74 crystals, 83 quadrupole couplings of various elements lay typically 10% from the measured ones, and within 25% four times in five, though small ones can be far off."}, "notes": ["The gradients are for atoms at rest. Vzz is the tensor's principal value of largest size. A coupling is the size of eQVzz/h, for the isotope's tabulated quadrupole moment Q (Stone, IAEA, INDC(NDS)-0833, 2021).", "Spin–orbit coupling is left out, which can move the gradients at and beside Ce. In our tests it moved some heavy elements' by next to nothing, and Bi's in Bi₂Se₃ by over half.", "The remaining notes are on the crystal's structure and ground state.", "The gap of a halide in r²SCAN is typically 25 to 35% too narrow, by our tests."], "structure": {"cell": {"a": 6.61, "c": 4.94}, "sites": [["Cs", "2d", "1/3", "2/3", 0.2959], ["Ce", "1a", 0, 0, 0], ["F", "6i", 0.1605, 0.8395, 0.7682]], "relaxed_in": "r²SCAN", "starting_structure": "a calculated one, made by putting other elements into a structure from the Materials Project or the Crystallography Open Database and relaxing it with the learned potential PET-OMat"}, "values": {"sites": {"Cs": {"Vzz_1e21_V_per_m2": -4.11, "asymmetry": 0.0, "Vzz_axis": "along c", "isotope": "133Cs", "quadrupole_coupling_size_MHz": 0.341, "highest_NQR_line_MHz": 0.073}, "Ce": {"Vzz_1e21_V_per_m2": 13.4, "asymmetry": 0.0}, "F": {"Vzz_1e21_V_per_m2": 2.14, "asymmetry": 0.2}}}, "ground_state": {"method": "r²SCAN", "program": "dft", "energy_above_hull_meV_per_atom": 0, "magnetic_order": "none"}, "run_times": {"this_property": ["r²SCAN single point with electric field gradients (9 atoms, 243 k-points): 14 s on 4 vCPUs (AMD EPYC)."]}}